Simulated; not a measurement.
{"formula": "HfMn6Ge6", "space_group": "P6/mmm", "property": "electric field gradients and quadrupole couplings", "method": {"name": "r²SCAN", "program": "dft", "known_error": "In our tests on 74 crystals, none a known magnet or with a U, 83 quadrupole couplings lay typically 10% from the measured ones, but small ones can be far off, and in four salts with nearly degenerate d orbitals Fe's Mössbauer splittings were mostly 1.6 to 3 times too large."}, "notes": ["The gradients are for atoms at rest. Vzz is the tensor's principal value of largest size. A coupling is the size of eQVzz/h, for the isotope's tabulated quadrupole moment Q (Stone, IAEA, INDC(NDS)-0833, 2021). A site's number counts its element's sites in the structure's order.", "Spin–orbit coupling is left out, which can move the gradients at and beside Hf. In our tests it moved some heavy elements' by next to nothing, and Bi's in Bi₂Se₃ by over half.", "The gradients are those of the magnetic state, whose order, uneven filling of the orbitals or slight distortion can give a site a gradient or an asymmetry that the structure's symmetry forbids. Where it makes a site's atoms differ, the largest is given. An NQR line leaves out the hyperfine field of that order, which would split it.", "The remaining notes are on the crystal's structure and ground state.", "r²SCAN can give a metal moments that are too large, or that the real one lacks, and can choose the wrong order."], "caution": "Some of these results are doubtful; see the notes after them.", "values": {"sites": {"Hf": {"Vzz_1e21_V_per_m2": -3.93, "asymmetry": 0.0, "isotope": "177Hf", "quadrupole_coupling_size_MHz": 320, "highest_NQR_line_MHz": 68.6}, "Mn": {"Vzz_1e21_V_per_m2": -4.96, "asymmetry": 0.36, "Vzz_axis": "at right angles to c", "isotope": "55Mn", "quadrupole_coupling_size_MHz": 39.6, "highest_NQR_line_MHz": 11.6}, "Ge1": {"Vzz_1e21_V_per_m2": -11.0, "asymmetry": 0.0, "isotope": "73Ge", "quadrupole_coupling_size_MHz": 52.4, "highest_NQR_line_MHz": 8.73}, "Ge2": {"Vzz_1e21_V_per_m2": -17.5, "asymmetry": 0.0, "isotope": "73Ge", "quadrupole_coupling_size_MHz": 83.1, "highest_NQR_line_MHz": 13.9}, "Ge3": {"Vzz_1e21_V_per_m2": -2.36, "asymmetry": 0.0, "isotope": "73Ge", "quadrupole_coupling_size_MHz": 11.2, "highest_NQR_line_MHz": 1.86}}}, "structure": {"cell": {"a": 5.092, "c": 8.13}, "sites": [["Hf", "1a", 0, 0, 0], ["Mn", "6i", 0.5, 0, 0.2492], ["Ge", "2c", "1/3", "2/3", 0], ["Ge", "2d", "1/3", "2/3", 0.5], ["Ge", "2e", 0, 0, 0.3387]], "relaxed_in": "r²SCAN", "starting_structure": "a calculated one from the Materials Project"}, "ground_state": {"method": "r²SCAN", "program": "dft", "energy_above_hull_meV_per_atom": 6, "magnetic_order": "antiferromagnetic"}, "notes_on_the_results": {"notes": ["By Löwdin's projections, Mn's d orbitals hold 5.91 electrons, and dxy + dx²−y² − (dxz + dyz)/2 − dz² is −0.09, with z along the axis of Vzz. These counts move charge from anions to cations, so they compare only between sites with like neighbours, and to about 0.03 electron. A positive imbalance makes Vzz more positive, but uneven p orbitals, which aren't counted, often outweigh it.", "At Hf, Ge1, Ge2 and Ge3, a coarser mesh of k-points may change the gradient by up to a quarter, or by 0.04 × 10²¹ V/m² where it is small."]}, "run_times": {"this_property": ["r²SCAN single point with electric field gradients, 2 runs (26 atoms, spin-polarised): 24 s (192 k-points) and 44 s (400 k-points) on 16 vCPUs (AMD EPYC).", "r²SCAN single point (26 atoms, 300 k-points, spin-polarised): 39 s on 16 vCPUs (AMD EPYC).", "Together these used 29 vCPU-minutes."]}}